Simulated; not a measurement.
{"formula": "Sr4AgSn8", "space_group": "Pmm2", "property": "orbital make-up of the electronic states", "method": {"name": "r²SCAN, with Löwdin's projections of the states", "program": "our DFT code", "known_error": "In our tests on 61 crystals, our DFT code and VASP agreed within 0.05 eV on a centre and 1 point on a share nine times in ten, but another choice of orbitals often changes a share by 10 to 60% of itself, and typically moves a centre by 0.1 eV, or by 0.3 for an early metal's d and 0.7 for a metal's p."}, "notes": ["Our DFT code projects the states on free atoms' orbitals, made orthogonal by Löwdin's method, and our own script averages over energy, so counts and shares are approximate.", "A shell's centre is the mean energy of the middle 80% of its filled states, over all its element's atoms, and its marks are the means around their 10% and 90% points. Its count includes its share of the bonds, so a formally empty shell has one too.", "Energies are from the Fermi level, and states are counted down to −12 eV, or −17 for Sn 5s and Sn 5p. A shell may have gaps between its marks, so its centre is a mean and needn't be a level. Weight in a distant band can pull a mark far out, and the centre too.", "Densities of states are of both spins, and are converged to about 5%, except beside narrow peaks and in dips. Those at the Fermi level are averaged over about 0.1 eV, so beside a steep edge they take in its tail.", "The rest of the states lies in shells that aren't named, such as most elements' outer s, or in no orbital, as between the atoms. Most metals' empty p shells aren't projected on, so their neighbours' counts and shares take in part of that weight.", "The empty d shell of Sr is projected on for the shares, and not for the counts.", "The d shell of Sr is wide enough to take in part of the neighbours' states, so its weight at the Fermi level can be too high.", "These states are calculated without spin–orbit coupling, which would split Sn 5p."], "structure": {"cell": {"a": 4.465, "b": 4.424, "c": 20.687}, "sites": [["Sr", "1a", 0, 0, 0], ["Sr", "1b", 0, 0.5, 0.4939], ["Sr", "1c", 0.5, 0, 0.2174], ["Sr", "1d", 0.5, 0.5, 0.7136], ["Ag", "1a", 0, 0, 0.7752], ["Sn", "1a", 0, 0, 0.3581], ["Sn", "1a", 0, 0, 0.6433], ["Sn", "1b", 0, 0.5, 0.1509], ["Sn", "1b", 0, 0.5, 0.8658], ["Sn", "1c", 0.5, 0, 0.561], ["Sn", "1c", 0.5, 0, 0.8626], ["Sn", "1d", 0.5, 0.5, 0.0662], ["Sn", "1d", 0.5, 0.5, 0.3543]], "relaxed_in": "r²SCAN", "starting_structure": "a calculated one from the Alexandria database"}, "values": {"filled_shells": {"Ag 4d": {"electrons_per_atom": 9.8, "centre_eV": -5.24, "lower_mark_eV": -6.1, "upper_mark_eV": -4.4}, "Sn 5s": {"electrons_per_atom": 1.6, "centre_eV": -6.97, "lower_mark_eV": -9.2, "upper_mark_eV": -3.1}, "Sn 5p": {"electrons_per_atom": 3.1, "centre_eV": -2.01, "lower_mark_eV": -6.1, "upper_mark_eV": -0.4}}, "states_at_the_fermi_level_per_eV_per_atom": 0.52, "mean_states_per_eV_per_atom_in_ranges_from_the_fermi_level": {"−1.5 to 0 eV": 0.64, "−0.3 to 0 eV": 0.58, "0 to 0.3 eV": 0.45, "0 to 1.5 eV": 0.36}, "shares_at_the_fermi_level_percent": {"Sn 5p": 66, "Sr 4d": 25, "Sn 5s": 4, "Ag 4d": 1, "the rest": 4}, "states_at_the_fermi_level_per_eV_per_atom_of_its_element": {"Sr 4d": 0.42, "Ag 4d": 0.06, "Sn 5s": 0.034, "Sn 5p": 0.56}}, "ground_state": {"method": "r²SCAN", "program": "our DFT code", "energy_above_hull_meV_per_atom": 116, "magnetic_order": "none"}, "notes_on_the_results": {"notes": ["Within 1.5 eV of the Fermi level the density of states, per eV and atom and averaged over about 0.1 eV, is highest (0.70) at −1.05 eV. Within 1.5 eV of the Fermi level it is lowest (0.25) at +1.15 eV."]}, "run_times": {"this_property": ["Our DFT code, r²SCAN single point with density of states, 2 runs (13 atoms, 192 k-points, 900-point k-mesh for the density of states): 82 to 85 s each on 16 vCPUs (AMD EPYC).", "Of these, the runs added for the analysis of the shells (methods run: r²SCAN) used 22 vCPU-minutes.", "Of these, the runs added for the analysis of the Fermi level (methods run: r²SCAN) used 23 vCPU-minutes.", "A calculation may also rest on runs that weren't added for it."]}}